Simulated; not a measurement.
{"formula": "Zr7Ta", "space_group": "Fm-3m", "property": "electric field gradients and quadrupole couplings", "method": {"name": "r²SCAN", "program": "dft", "known_error": "In our tests on 74 crystals, 83 quadrupole couplings of various elements lay typically 10% from the measured ones, and within 25% four times in five, though small ones can be far off."}, "notes": ["The gradients are for atoms at rest. Vzz is the tensor's principal value of largest size. A coupling is the size of eQVzz/h, for the isotope's tabulated quadrupole moment Q (Stone, IAEA, INDC(NDS)-0833, 2021). A site's number counts its element's sites in the structure's order.", "Spin–orbit coupling is left out, which can move the gradients at and beside Ta. In our tests it moved some heavy elements' by next to nothing, and Bi's in Bi₂Se₃ by over half."], "structure": {"cell": {"a": 8.965}, "sites": [["Zr", "4a", 0, 0, 0], ["Zr", "24d", 0, 0.25, 0.25], ["Ta", "4b", 0.5, 0.5, 0.5]], "relaxed_in": "r²SCAN", "starting_structure": "a calculated one from the Alexandria database"}, "values": {"sites": {"Zr1": {"Vzz_1e21_V_per_m2": 0.0}, "Zr2": {"Vzz_1e21_V_per_m2": -4.16, "asymmetry": 0.01, "Vzz_axis": "along ⟨110⟩ (towards a neighbouring Ta)", "isotope": "91Zr", "quadrupole_coupling_size_MHz": 17.7, "highest_NQR_line_MHz": 5.31}, "Ta": {"Vzz_1e21_V_per_m2": 0.0}}}, "ground_state": {"method": "r²SCAN", "program": "dft", "energy_above_hull_meV_per_atom": 137, "magnetic_order": "none"}, "run_times": {"this_property": ["r²SCAN single point with electric field gradients, 2 runs (8 atoms): 14 s (1,024 k-points) and 29 s (13×13×13 k-mesh) on 4 vCPUs (Intel Xeon)."]}}